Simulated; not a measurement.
{"formula": "Ni3Ir", "space_group": "I4/mmm", "property": "magnetic ground state among collinear orders", "method": {"name": "r²SCAN", "program": "dft", "known_error": "On metals of V to Ni other than oxides and halides in our tests, it told rightly whether a magnet has a net moment or is an antiferromagnet in 82 of 96, made strong magnets' net moments 14% too large on average, and gave moments to 13 of 22 that have no magnetic order. Its competing phases and elements may have used any of our builds. Put on one zero, their energies agreed within 0.13 meV per atom in nine of ten, but about one magnetic run in fifty ended in another state."}, "notes": ["The moments are spins alone, and a site's is that within a sphere whose radius is about 0.4 of its atom's shortest bond.", "A label such as Ni1 counts that element's sites, in the structure's order.", "The values with spin–orbit coupling rest on a further run, with no atom moved and the spins started along c. All the others leave it out.", "Moments that are too large can reverse the polarisation's sign, as they do in iron.", "In our tests r²SCAN made most magnetic metals' net moments too large, a few by over half. A weak moment can be several times too large, and even a large one may not be real.", "The magnetic orders were compared without spin–orbit coupling, which is strong on Ir, and can change which is lowest."], "caution": "Some of these results are doubtful; see the notes after them.", "values": {"magnetic_order": "ferromagnetic", "kind_of_order_is_decided_in_this_method": true, "net_moment_μB_per_formula_unit": 3.05, "magnetisation_T": 0.77, "site_moments_μB": {"Ni1": 0.75, "Ni2": 0.86, "Ir": 0.76}, "spin_polarisation_at_fermi_level_percent": -50, "with_spin_orbit": {"sizes_of_spin_moments_μB": {"Ni": {"from": 0.71, "to": 0.82}, "Ir": 0.69}, "net_spin_moment_μB_per_formula_unit": 2.87}, "without_it_on_the_same_k_points": {"sizes_of_spin_moments_μB": {"Ni": {"from": 0.75, "to": 0.86}, "Ir": 0.76}, "net_spin_moment_μB_per_formula_unit": 3.05}, "list_of_orders": [{"order": "parallel spins", "energy_meV_per_magnetic_atom": 0}, {"order": "spins opposed in all of the Ni2–Ni2 pairs at 2.53 Å and all at 3.62 Å (0.6 μB on only 2/3 of the Ni and no moment on Ir)", "energy_meV_per_magnetic_atom": 39}, {"order": "spins opposed in none of the Ni1–Ni1 pairs at 3.58 Å and all of the Ir–Ni1 pairs at 3.62 Å (0.2 μB on only 1/3 of the Ni and 0.2 μB on Ir)", "energy_meV_per_magnetic_atom": 45}]}, "structure": {"cell": {"a": 3.579, "c": 7.241}, "sites": [["Ni", "2a", 0, 0, 0], ["Ni", "4d", 0, 0.5, 0.25], ["Ir", "2b", 0, 0, 0.5]], "relaxed_in": "r²SCAN", "starting_structure": "a calculated one from the Alexandria database"}, "ground_state": {"method": "r²SCAN", "program": "dft", "energy_above_hull_meV_per_atom": 24}, "notes_on_the_results": {"notes": ["By their coarse meshes of k-points, the list's energies can be several meV off.", "The polarisation is averaged over about 0.1 eV, and is negative since it favours the minority spin.", "Another structure of this formula, one from Alexandria in space group Pnma, lies 9 meV per atom below the crystal.", "This is the lowest state found from 15 collinear starts. The list's distances and energies, per Ni or Ir atom, are from rougher runs with fewer k-points, on the structure relaxed from parallel spins. With the two compared states relaxed and with the full k-points, the best other state lies 35 meV per Ni or Ir atom higher. The list leaves out further states, from +45 up."]}}